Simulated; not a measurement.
{"formula": "V2O3", "space_group": "P-1", "property": "lattice thermal conductivity", "of": {"temperature_K": 300}, "method": {"name": "the phonons' Boltzmann equation with three-phonon, four-phonon and isotope scattering but none by spins, and wave-like tunnelling between branches, on forces from r²SCAN+U", "program": "The DFT code, phono3py 4.13 and FourPhonon 1.3, with our own scripts for the force constants", "known_error": "In our test of r²SCAN near 300 K on 44 crystals that are bonded in three dimensions, it lay typically 13% above single crystals' measured values and 50% above polycrystals', and one in ten was off by a factor of 2. None of those was a metal or a magnet, or held hydrogen."}, "notes": ["The conductivity is a mean over directions, for the perfect lattice as it is at 0 K, whether or not that survives to this temperature.", "The force constants were fitted to the forces in 70 randomly displaced supercells, with Born charges found by perturbation theory with PBEsol+U, on the crystal as relaxed in that, with a U of 2.4 eV on V.", "The forces are those of the antiferromagnetic state that was calculated, at 0 K. Heat that the spins carry is left out, and so is their scattering of phonons. That scattering would lower the lattice's part, above all where the spins are disordered. In our test at 300 K, MnF₂, MnO and MnTe, and NiO and Fe₂O₃ with a U, came out at 0.7 to 1.4 times their measured conductivities, but Cr₂O₃ at 3.4 times.", "The strongest bonds set the cubic forces' share, which says little of a loosely held atom.", "The carriers' medians are weighted by the heat that each mode carries, and that of the free path needn't be the product of the other two. These medians follow whichever modes still carry the heat, so more scattering can raise them.", "Branches are counted from the lowest at each wavevector.", "The phonons' mesh has 945 wavevectors, and a listed mode's share of the heat is that of all its equivalent wavevectors together. The modes nearest Γ also stand for the longer waves that the mesh misses, so their shares, and those of the lowest frequencies, depend on the mesh.", "Tunnelling between branches is in the conductivity, and is left out of the shares of the heat and of the medians.", "An element's sites are numbered in the order in which the structure lists them.", "The heat capacity and the diffusivity too are the vibrations' alone.", "Wavevectors q are in the reciprocal axes of the conventional cell.", "The remaining notes are on the crystal's structure and ground state.", "In our tests on oxides, the gap in r²SCAN with a U missed measured ones by 0.5 eV on average, and was about as often too wide as too narrow.", "r²SCAN+U can choose the wrong magnetic order, or give one to a crystal that really has none.", "With a U, an order of the d orbitals can distort a crystal far more than it really does."], "caution": "The crystal's structure or ground state is in some doubt; see the notes after the results.", "values": {"conductivity_W_per_m_K": 15, "conductivity_by_axis_W_per_m_K": {"a": 18, "b": 14, "c": 12}, "principal_conductivities_W_per_m_K": [12, 14, 18], "isotopically_pure_conductivity_W_per_m_K": 15, "conductivity_in_100_nm_grains_W_per_m_K": 9.4, "conductivity_by_axis_within_one_100_nm_grain_W_per_m_K": {"a": 13, "b": 8.2, "c": 7.8}, "frequency_below_which_heat_is_carried_in_100_nm_grains_cm-1": {"50%": 133, "90%": 300}, "percent_of_heat_by_the_lowest_three_branches_in_100_nm_grains": 62, "lattice_thermal_diffusivity_mm2_per_s": 4.9, "isochoric_heat_capacity_MJ_per_m3_K": 2.98, "heat_carriers": {"median_free_path_nm": 41, "median_speed_km_per_s": 3.9, "median_lifetime_ps": 9.2, "percent_of_heat_capacity_that_carries_half_the_heat": 1.2}, "frequency_below_which_heat_is_carried_cm-1": {"50%": 94, "90%": 253}, "percent_of_heat_by_frequency_cm-1": {"0 to 50": 18, "50 to 100": 34, "100 to 150": 19, "150 to 200": 11, "200 to 250": 8, "250 to 300": 4, "300 to 350": 2, "over 350": 4}, "percent_of_heat_by_branch": {"1": 25, "2": 28, "3": 22, "4": 4, "5": 3, "6": 3, "7 to 30": 16}, "modes_that_carry_the_most_heat": [{"branch": 1, "at": "q = (0, 1/9, 0)", "equivalent_wavevectors": 2, "frequency_cm-1": 22, "speed_km_per_s": 3.2, "lifetime_ps": 240, "percent_of_heat": 2.4}, {"branch": 1, "at": "q = (0, 0, 1/7)", "equivalent_wavevectors": 2, "frequency_cm-1": 30, "speed_km_per_s": 4.8, "lifetime_ps": 94, "percent_of_heat": 2.4}, {"branch": 3, "at": "q = (0, 0, 1/7)", "equivalent_wavevectors": 2, "frequency_cm-1": 61, "speed_km_per_s": 7.9, "lifetime_ps": 31, "percent_of_heat": 2.1}, {"branch": 3, "at": "q = (0, 1/9, 0)", "equivalent_wavevectors": 2, "frequency_cm-1": 58, "speed_km_per_s": 8.3, "lifetime_ps": 30, "percent_of_heat": 1.9}, {"branch": 3, "at": "q = (1/15, 0, 0)", "equivalent_wavevectors": 2, "frequency_cm-1": 60, "speed_km_per_s": 7.7, "lifetime_ps": 25, "percent_of_heat": 1.7}, {"branch": 3, "at": "q = (0, 1/9, −1/7)", "equivalent_wavevectors": 2, "frequency_cm-1": 65, "speed_km_per_s": 7.5, "lifetime_ps": 28, "percent_of_heat": 1.7}, {"branch": 2, "at": "q = (1/15, −1/9, 0)", "equivalent_wavevectors": 2, "frequency_cm-1": 41, "speed_km_per_s": 4.6, "lifetime_ps": 71, "percent_of_heat": 1.6}, {"branch": 2, "at": "q = (1/15, 0, 0)", "equivalent_wavevectors": 2, "frequency_cm-1": 33, "speed_km_per_s": 4.3, "lifetime_ps": 72, "percent_of_heat": 1.5}], "heat_capacity_weighted_anharmonic_linewidth_percent_of_frequency": 1.3, "cubic_forces_at_classical_thermal_displacements_percent_of_harmonic": 15, "four_phonon_percent_of_heat_carrying_phonons_scattering": 3, "tunnelling_percent_of_conductivity": 2}, "structure": {"cell": {"a": 2.959, "b": 5.776, "c": 6.533, "alpha": 105.51, "beta": 91.7, "gamma": 103.98}, "sites": [["V", "2i", 0.1267, 0.28, 0.3242], ["V", "2i", 0.3516, 0.6992, 0.1725], ["O", "2i", 0.1562, 0.3152, 0.0345], ["O", "2i", 0.221, 0.4163, 0.641], ["O", "2i", 0.4702, 0.951, 0.7099]], "relaxed_in": "r²SCAN+U (U = 1 eV on V)", "starting_structure": "a calculated one from the Open Quantum Materials Database"}, "ground_state": {"method": "r²SCAN+U", "program": "dft", "energy_above_hull_meV_per_atom": 29, "magnetic_order": "antiferromagnetic"}, "notes_on_the_results": {"notes": ["The direction of the lowest principal value lies 16° from c.", "The conductivity would be 4% higher without four-phonon scattering, and 1% lower in the relaxation-time approximation.", "Our own correction for the longest sound waves, which phono3py's mesh samples poorly, gives 12% of the conductivity.", "The grains' walls are taken to scatter every phonon. The conductivity in grains includes 0.33 W/(m K) of tunnelling, which was calculated again with the walls' scattering added to the modes' widths. The values by axis within one grain include tunnelling.", "By the fitted force constants, the lowest optical mode at Γ is 132 cm⁻¹, moving the atoms mostly along a, with 87% of its kinetic energy on V (85% on V1) and 13% on O (10% on O3); and the lowest mode of the waves that double the cell, at q = (0, 1/2, 0), is 74 cm⁻¹, moving the atoms mostly along c, with 76% of its kinetic energy on V (39% on V2 and 37% on V1) and 24% on O (11% on O1 and 11% on O2). A mode can be low because its atoms are heavy, so these shares needn't show which atom is held most loosely.", "A separate calculation of its harmonic spectrum, by frozen waves, found no imaginary mode at its own wavevectors.", "The remaining notes are on the crystal's structure and ground state.", "The crystal's relaxation began in space group C2/m with 10 atoms in the primitive cell, and didn't keep that symmetry.", "The crystal lies 29 meV per atom above another structure of this formula, a measured one (COD 1532125) in space group C2/c.", "Against the structure on which the magnetic orders were first compared, the lowest one's relaxation strains the crystal by up to 2.9% and shifts atoms by up to 0.06 Å."]}, "run_times": {"this_property": ["Drawing of randomly displaced supercells: 2 s on 4 vCPUs (Intel Xeon).", "r²SCAN+U single point, 74 runs (spin-polarised): from 31 s (60 atoms, 9 k-points) to 4.0 min (100 atoms, 16 k-points) on 16 vCPUs, summing to 2.1 h.", "PBEsol+U single point, 4 runs (20 atoms, spin-polarised): from 10 s to 22 s (both of those: 48 k-points) on 4 vCPUs (Intel Xeon), summing to 59 s.", "PBEsol+U single point (20 atoms, 210 k-points, spin-polarised): 36 s on 16 vCPUs (Intel Xeon).", "PBEsol+U search for the lowest filling of the orbitals, 2 runs (20 atoms, 12 k-points, spin-polarised, light settings): 9 to 60 s each on 4 vCPUs (Intel Xeon).", "PBEsol+U relaxation (20 atoms, 48 k-points, spin-polarised, 10 steps): 22 s on 16 vCPUs (Intel Xeon).", "PBEsol+U single point with band energies, 3 runs (20 atoms, 210 k-points, spin-polarised): from 17 s (bands at 15 k-points) to 34 s (bands at 186 k-points) on 16 vCPUs (Intel Xeon), summing to 77 s.", "PBEsol+U DFPT permittivity and Born charges with their ground state (20 atoms, 120 k-points, further k-points of its own for the field's response, spin-polarised): 53 s on 16 vCPUs (AMD EPYC).", "phono3py and FourPhonon, phonon Boltzmann transport with three-phonon scattering and randomly sampled four-phonon processes, after a fit of force constants to given forces (10 atoms, 945 three-phonon q-points): 9.4 min on 16 vCPUs (Intel Xeon).", "Together these used 37 vCPU-hours."]}}